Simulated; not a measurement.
{"material": "amorphous Ga₇₀Zn₃₀ oxide", "family": "amorphous oxide semiconductors", "design": {"base": "Ga", "second": "Zn", "second_percent": 30, "third": null, "third_percent": 0, "fourth": null, "fourth_percent": 0}, "nominal_atomic_percent": {"Ga": 29.79, "O": 57.45, "Zn": 12.77}, "method": "One cell of this glass, which learned potentials quenched from the melt and DFT then relaxed. One cell's values scatter about the glass's. Springs kept the hot anions from pairing. So fast a quench leaves more disorder than a real glass has, and the composition may really crystallise or unmix. VASP then calculated the cells in r²SCAN+rVV10 at one k-point, without spin. A cell counts as relaxed if no force is over 0.15 eV/Å. A learned potential proposes how the ions follow a strain or a field, and directions in which it slides are pinned. That can leave one cell's modulus a fifth too high. The moduli are Voigt's averages, an upper bound. Neighbours are counted within 1.32 times the cation's usual distance to its three nearest anions, and their means are over the cations. The mean bond length averages each kind of bond's median. The formation energy is from the elements' crystals and molecules, whose runs had their own cutoff and k-meshes, with no correction. The electrons' responses are plain r²SCAN's. ε∞ is from our DFT code, by perturbation theory on a 3×3×3 mesh, with the cells as VASP had relaxed them. The ions' part of κ is VASP's, with Born charges from a finite field at one k-point. The spectrum is VASP's, of independent electrons on a 3×3×3 mesh, with the empty bands raised by HSE06's shift. Tauc's line is fitted where α is 30,000 to 200,000 per cm, and no gap is given where it ends well below the cells' lowest transitions. The index is at 633 nm, from our DFT code's ε∞, with that spectrum's dispersion.", "check_against_measurements": {"summary": "Against measurements on dense films and bulk glasses of oxides and oxynitrides, this method's mean error, and its root-mean-square error in a change, were: density 1% low and 5% (45 cases); Young's modulus 18% low and 21% (29 cases); index 1% high and 3% (34 cases); dielectric constant κ 3% low and 37% (76 cases); Tauc gap 13% low and 23% (31 cases, and 1 with no value). Over amorphous materials of all sorts, they were 1% high and 2% for 50 bond lengths, and 1% high and 13% for 53 coordination numbers. No formation energy or thermal conductivity was compared. Those cases had ε∞ from VASP's finite field at one k-point, so the index and κ with our DFT code's ε∞ haven't been compared with measurements.", "properties": {"density": {"bar": "met", "least_change_taken_as_resolved": "12%"}, "Young's modulus": {"bar": "missed, with an error in a change of 21% (23% among films), against a bar of 11% and 64% for predicting no change", "least_change_taken_as_resolved": "26%"}, "refractive index": {"bar": "missed, with an error in a change of 4.1% among films, against a bar of 3.5% and 19% for predicting no change", "least_change_taken_as_resolved": "7%"}, "dielectric constant κ": {"bar": "missed, with an error in a change of 37% (45% among films), against a bar of 15% and 90% for predicting no change", "least_change_taken_as_resolved": "57%"}, "mean bond length": {"bar": "missed, with an error in a change of 2.7% among films, against a bar of 2% and 22% for predicting no change", "least_change_taken_as_resolved": "4%"}, "mean coordination number": {"bar": "missed, with an error in a change of 13% (15% among films), against a bar of 10% and 69% for predicting no change", "least_change_taken_as_resolved": "17%"}}}, "atoms_in_the_cell": {"Ga": 30, "O": 58, "Zn": 13}, "density_g_per_cm3": 5.212, "youngs_modulus_gpa": 98.046, "mean_coordination": 4.372, "mean_bond_length_angstrom": 1.909, "formation_energy_ev_per_atom": -1.88, "static_dielectric_constant": 12.173, "refractive_index": 1.942, "bulk_modulus_gpa": 94.918, "shear_modulus_gpa": 36.919, "electronic_dielectric_constant": 3.646, "hse06_gap_between_levels_at_gamma_ev": 3.256, "failures": [], "structure_from_the_learned_potential": {"cubic_cell_side_angstrom": 10.758, "positions_angstrom": {"Ga": [[5.312, 2.164, 6.128], [10.335, 8.994, 3.221], [9.116, 9.019, 6.426], [3.172, 6.935, 5.74], [1.504, 6.308, 8.529], [9.778, 5.685, 9.836], [0.519, 7.448, 5.44], [10.275, 8.958, 9.581], [0.034, 3.501, 1.223], [4.652, 7.454, 9.539], [5.053, 10.271, 2.007], [6.145, 2.17, 3.029], [1.173, 0.281, 4.756], [2.457, 2.045, 10.209], [5.284, 0.144, 9.723], [9.049, 1.47, 6.061], [0.647, 0.353, 7.778], [9.332, 1.458, 3.01], [5.135, 7.397, 1.758], [7.499, 2.388, 8.394], [2.553, 9.738, 9.094], [7.463, 9.933, 3.958], [8.737, 6.586, 4.587], [2.975, 2.041, 2.697], [2.838, 4.158, 6.776], [7.926, 8.333, 1.14], [7.218, 6.674, 7.636], [2.984, 4.592, 0.787], [4.367, 9.978, 5.202], [5.972, 7.274, 4.884]], "O": [[3.789, 8.818, 1.739], [10.729, 9.199, 5.128], [2.953, 5.193, 8.368], [5.612, 3.19, 4.518], [0.97, 9.917, 10.206], [2.023, 9.982, 7.413], [5.597, 6.238, 8.523], [5.633, 0.733, 0.659], [1.134, 3.827, 6.32], [3.723, 5.226, 5.527], [3.507, 0.493, 9.557], [1.97, 1.906, 4.205], [3.526, 3.804, 2.399], [5.019, 0.429, 6.296], [7.535, 0.941, 3.177], [0.174, 1.017, 6.138], [0.149, 5.019, 8.602], [8.337, 10.538, 5.566], [2.847, 7.905, 9.49], [2.29, 1.254, 1.181], [6.86, 5.96, 5.963], [5.614, 9.665, 3.814], [6.598, 3.594, 9.491], [0.911, 8.913, 1.926], [4.572, 8.117, 5.803], [9.603, 7.076, 6.198], [8.624, 9.009, 10.339], [10.708, 0.172, 3.272], [2.671, 9.968, 4.5], [7.594, 8.444, 7.38], [1.495, 3.635, 0.128], [6.666, 3.434, 1.817], [5.188, 6.504, 3.383], [9.967, 9.808, 7.962], [7.466, 6.546, 1.16], [8.668, 9.32, 2.53], [4.249, 3.087, 7.286], [6.82, 0.717, 8.839], [6.212, 8.866, 1.376], [8.18, 6.036, 9.063], [2.189, 6.174, 1.323], [7.589, 8.072, 4.534], [9.38, 2.511, 4.55], [3.962, 3.352, 10.406], [2.015, 7.115, 4.259], [4.589, 1.139, 2.978], [10.03, 1.826, 1.36], [9.253, 2.174, 7.819], [1.148, 1.779, 8.868], [0.226, 7.233, 9.797], [0.469, 4.139, 2.9], [8.242, 5.017, 3.874], [5.467, 9.089, 9.361], [7.112, 2.608, 6.544], [9.525, 4.723, 0.613], [10.261, 7.075, 3.576], [1.694, 7.112, 6.852], [4.83, 6.296, 0.287]], "Zn": [[8.049, 4.857, 1.976], [4.447, 4.711, 3.799], [1.004, 5.949, 2.844], [0.7, 0.165, 1.251], [4.755, 4.319, 8.759], [0.2, 3.234, 7.964], [1.766, 7.854, 0.485], [2.49, 8.656, 3.108], [7.301, 4.092, 5.239], [0.55, 3.248, 4.601], [5.734, 2.689, 0.305], [6.738, 5.58, 10.321], [7.402, 9.587, 8.875]]}}, "structure_relaxed_by_dft": {"cubic_cell_side_angstrom": 10.722, "positions_angstrom": {"Ga": [[5.298, 2.128, 6.112], [10.291, 8.973, 3.218], [9.078, 8.988, 6.396], [3.168, 6.896, 5.759], [1.514, 6.314, 8.526], [9.759, 5.688, 9.822], [0.519, 7.406, 5.423], [10.242, 8.946, 9.561], [0.074, 3.492, 1.196], [4.616, 7.393, 9.483], [5.005, 10.223, 1.996], [6.108, 2.159, 3.01], [1.176, 0.279, 4.76], [2.469, 2.077, 10.165], [5.257, 0.129, 9.682], [8.983, 1.479, 6.043], [0.625, 0.389, 7.758], [9.289, 1.467, 2.981], [5.103, 7.341, 1.738], [7.505, 2.369, 8.398], [2.55, 9.718, 9.014], [7.422, 9.899, 3.943], [8.705, 6.545, 4.585], [2.955, 2.067, 2.691], [2.821, 4.126, 6.766], [7.883, 8.291, 1.134], [7.211, 6.644, 7.605], [3.059, 4.656, 0.744], [4.34, 9.924, 5.213], [5.952, 7.256, 4.878]], "O": [[3.74, 8.767, 1.689], [10.69, 9.168, 5.122], [2.959, 5.18, 8.35], [5.589, 3.163, 4.516], [0.984, 9.91, 10.153], [2.015, 9.994, 7.329], [5.59, 6.188, 8.489], [5.616, 0.715, 0.657], [1.107, 3.87, 6.287], [3.743, 5.193, 5.541], [3.49, 0.511, 9.499], [1.988, 1.914, 4.227], [3.544, 3.814, 2.365], [5.049, 0.384, 6.312], [7.496, 0.931, 3.15], [0.153, 1.042, 6.109], [0.151, 5.031, 8.568], [8.291, 10.509, 5.546], [2.816, 7.872, 9.418], [2.28, 1.274, 1.17], [6.854, 5.918, 5.934], [5.572, 9.595, 3.802], [6.61, 3.59, 9.47], [0.895, 8.904, 1.92], [4.567, 8.085, 5.835], [9.568, 7.034, 6.202], [8.589, 8.99, 10.313], [10.666, 0.195, 3.272], [2.661, 9.918, 4.474], [7.544, 8.422, 7.338], [1.537, 3.683, 0.111], [6.648, 3.423, 1.803], [5.153, 6.488, 3.383], [9.922, 9.786, 7.937], [7.377, 6.504, 1.164], [8.625, 9.29, 2.514], [4.216, 3.026, 7.277], [6.8, 0.708, 8.818], [6.164, 8.824, 1.346], [8.162, 6.036, 9.048], [2.19, 6.196, 1.329], [7.578, 8.048, 4.529], [9.311, 2.527, 4.528], [3.991, 3.341, 10.348], [2.025, 7.064, 4.262], [4.554, 1.122, 2.975], [9.995, 1.821, 1.316], [9.25, 2.15, 7.824], [1.152, 1.812, 8.833], [0.229, 7.227, 9.809], [0.48, 4.107, 2.889], [8.223, 4.981, 3.855], [5.427, 9.035, 9.315], [7.111, 2.57, 6.531], [9.499, 4.71, 0.622], [10.236, 7.044, 3.572], [1.687, 7.127, 6.854], [4.74, 6.201, 0.284]], "Zn": [[8.037, 4.825, 1.97], [4.424, 4.694, 3.798], [1.01, 5.917, 2.829], [0.696, 0.179, 1.249], [4.764, 4.282, 8.706], [0.187, 3.256, 7.931], [1.792, 7.879, 0.491], [2.477, 8.593, 3.096], [7.292, 4.048, 5.219], [0.526, 3.226, 4.594], [5.733, 2.657, 0.294], [6.717, 5.517, 10.287], [7.378, 9.553, 8.841]]}}, "run_times": ["r²SCAN response to a field in our DFT code, 4 runs (101 atoms): 27 to 30 s each on one H100."]}